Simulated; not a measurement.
{"material": "Al0.75Sc0.25N with Zr on 6.25% of the cation sites and compensating vacancies on 2.08% of the cation sites, as a (0001) film at +2% biaxial strain", "wanted": "its permittivity, stiffness and piezoelectric constants", "series": ["Al0.75Sc0.25N with 3 X on cation sites and 1 cation vacancy, in a cell of 48 formula units, as a film at +2% strain: the element X changes", "Al0.75Sc0.25N with 3 Zr on cation sites and 1 cation vacancy, in a cell of 48 formula units, as a film: the strain changes"], "method": "Plane-wave PAW DFT in our DFT code, at 0 K, in a neutral periodic cell of 48 formula units, Al32Sc12Zr3N48, with a smooth cutoff centred at 570 eV (510 in HSE06). Structures were searched with the learned potential PET-MAD, and relaxed on the forces of r²SCAN+rVV10. The cations are in one fixed quasi-random arrangement. Vacancies and guest anions are on the lowest sites that a search of the stress-free phase found. The film is a bulk cell with no surfaces, whose plane is held at this strain from the same composition's stress-free wurtzite phase (positive is tensile). Its height is free. Values in r²SCAN, PBEsol and LDA are each relaxed again in that functional, on its own lattice. Gaps are between the last filled and the first empty level on four k-points that include Γ, after a search for lower electronic states, and HSE06's are on the r²SCAN+rVV10 structures. Optical permittivities and Born charges are by perturbation theory, on k-points that our DFT code refines. The ions' harmonic response, the stiffness and the Berry phases are by finite differences on the k-point (¼, ¼, ¼).", "definitions": "Permittivities are relative and at fixed strain, stiffnesses are at fixed field, and piezoelectric constants are the proper ones. All are those of one domain, with no part from moving walls, hopping defects or a change of phase. Axis 3 is c, from a cation to the anion that it bonds along c, and the tensors are averaged about it. d33f = e33/C33 and e31f = e31 − e33·C13/C33 are a clamped film's, kt² = e33²/(e33² + ε₀·ε33·C33), and the sound speed is the longitudinal one at open circuit. Stiffnesses are the slopes of the stress in the strained state, and C13 is that of σ3. The effective polar frequency is that at which one vibration with all the Born charges' strength would give the ions' part of the permittivity. The shifts are means along axis 3, for a field or a strain along it, and linearity is tested only there. Coordinations are Hoppe's effective ones.", "known_errors": ["Mean errors of r²SCAN+rVV10 against measurements at room temperature, with marks that were set beforehand: undoped wurtzites' stiffness, 5% on 15 values (mark 10%); undoped wurtzites' piezoelectric constants, 17% on 6 values (mark 20%); undoped wurtzites' static permittivity, 8% on 5 values (mark 15%); AlScN's stiffness, 5% on 14 values (mark 10%) and 8% on 6 changes with doping (mark 50%); AlScN's piezoelectric constants e, 10% on 11 values (mark 20%) and 22% on 2 changes with doping (mark 50%); AlScN's piezoelectric constants d, 13% on 7 values (mark 30%); d33 in wurtzite alloys other than AlScN, 57% on 4 values (mark 30%), which misses; their gain in d33, 37% on 6 changes with doping (mark 50%); AlN alloys' coupling, 36% on 7 values (mark 30%) and 65% on 2 changes with doping (mark 50%), which misses; AlN alloys' sound speed, 6% on 5 values (mark 7%) and 20% on 3 changes with doping (mark 50%); AlN alloys' static permittivity, 19% on 8 values (mark 20%); wurtzites' optical permittivity, 12% on 11 values (mark 10%) and 37% on 5 changes with doping (mark 50%), which misses.", "For AlN and its alloys alone, the sizes were off by these amounts: static permittivity −35 to +15% (9 values); constants e −13 to +24% (14 values); constants d −22 to +28% (9 values); coupling −4 to +94% (7 values); stiffness −16 to +14% (19 values); optical permittivity −6 to −3% (3 values).", "Most alloys' measured values are films' or resonators', and laboratories differ by up to about half, so that error may not all be the method's. Strained films, GaN's piezoelectric constants and hosts other than AlN, GaN and ZnO weren't checked against measurements.", "Against denser k-meshes, in three alloys, the semilocal permittivities, stiffnesses and e33 moved by 0.2% at most, and the shears' e by under 2%.", "In 8 polar cells VASP, along our DFT code's patterns of shifts, differed on average by 12.6% in the ions' part of ε33, 1.2% in e33 and 0.3% in C33.", "In 12 nitride alloys, the standard deviation between two or three quasi-random arrangements was 0 to 8% in e33, 1 to 12% in d33f and 0 to 5% in ε33."], "doubts": ["Some of these results are doubtful; see the notes after them."], "phases": {"wurtzite": {"static_permittivity_33": {"r²SCAN+rVV10": 16.71, "r²SCAN": 16.67, "PBEsol": 19.6}, "static_permittivity_11": {"r²SCAN+rVV10": 9.96, "r²SCAN": 10.01, "PBEsol": 10.52}, "optical_permittivity_33": {"r²SCAN+rVV10": 5.41, "r²SCAN": 5.38, "PBEsol": 5.99}, "optical_permittivity_11": {"r²SCAN+rVV10": 5.08, "r²SCAN": 5.06, "PBEsol": 5.54}, "e33_C_per_m2": {"r²SCAN+rVV10": 3.28, "r²SCAN": 3.16, "PBEsol": 4.05}, "e31_C_per_m2": {"r²SCAN+rVV10": -0.61, "r²SCAN": -0.57, "PBEsol": -0.7}, "e15_C_per_m2": {"r²SCAN+rVV10": -0.1, "r²SCAN": -0.08, "PBEsol": -0.1}, "d33f_pm_per_V": {"r²SCAN+rVV10": 18.7, "r²SCAN": 17.53, "PBEsol": 31.74}, "e31f_C_per_m2": {"r²SCAN+rVV10": -2.95, "r²SCAN": -2.7, "PBEsol": -4.73}, "thickness_coupling_kt2_percent": {"r²SCAN+rVV10": 29.3, "r²SCAN": 27.3, "PBEsol": 42.6}, "C33_GPa": {"r²SCAN+rVV10": 176, "r²SCAN": 180, "PBEsol": 128}, "C11_GPa": {"r²SCAN+rVV10": 285, "r²SCAN": 284, "PBEsol": 273}, "C12_GPa": {"r²SCAN+rVV10": 138, "r²SCAN": 133, "PBEsol": 139}, "C13_GPa": {"r²SCAN+rVV10": 125, "r²SCAN": 122, "PBEsol": 127}, "C44_GPa": {"r²SCAN+rVV10": 118, "r²SCAN": 118, "PBEsol": 113}, "sound_speed_along_c_km_per_s": {"r²SCAN+rVV10": 8.43, "r²SCAN": 8.45, "PBEsol": 7.96}, "gap_eV": {"r²SCAN+rVV10": 2.72, "r²SCAN": 2.73, "PBEsol": 2.34, "HSE06": 3.54}, "lattice_constants_A": {"r²SCAN+rVV10": [3.341, 4.811], "r²SCAN": [3.344, 4.831], "PBEsol": [3.349, 4.763]}, "no_value": {"LDA": "It had 1 of its 24 columns turn over. It ended with a mean buckling of 0.34 Å, 2 columns flat, and its atoms 0.14 Å rms sideways from their sites."}, "what_explains_them_in_r²SCAN+rVV10": {"c_over_a": 1.44, "mean_u": 0.4153, "least_and_most_buckling_of_a_column_A": [0.05, 0.52], "volume_per_cation_site_A3": 23.26, "density_g_per_cm3": 3.494, "by_element": {"Al": {"coordination": 4.0, "bond_A": 1.917, "bader_charge_e": 2.49, "born_charge_11_33_e": [2.66, 2.83], "shift_against_N_pm_per_MV_per_cm": 0.37, "shift_against_N_pm_per_percent_of_strain": 1.6}, "Sc": {"coordination": 4.2, "bond_A": 2.11, "bader_charge_e": 1.9, "born_charge_11_33_e": [2.98, 3.46], "shift_against_N_pm_per_MV_per_cm": 0.6, "shift_against_N_pm_per_percent_of_strain": 1.99}, "Zr": {"coordination": 4.5, "bond_A": 2.118, "bader_charge_e": 2.33, "born_charge_11_33_e": [3.85, 4.7], "shift_against_N_pm_per_MV_per_cm": 0.66, "shift_against_N_pm_per_percent_of_strain": 1.62}, "N": {"coordination": 3.7, "bond_A": 1.96, "bader_charge_e": -2.28, "born_charge_11_33_e": [-2.76, -3.04]}}, "mean_stress_in_the_plane_GPa": 5.7, "vacancies'_and_guest_anions'_sites": [{"what": "cation vacancy", "bonded_sites": ["N", "N", "N", "N"], "nearest_dopant_A": 3.1}], "effective_polar_frequency_11_33_per_cm": [585, 422], "ions'_part_of_the_permittivity_33": {"linear": 11.3, "between fields of ±1 MV/cm": 11.29}, "with_the_ions_clamped": {"e33_C_per_m2": -0.28, "C33_GPa": 350}, "ions'_part_of_e33_C_per_m2": {"linear": 3.56, "between strains of ±0.5%": 3.58}}}}, "changes": {"from": "Al0.75Sc0.25N with Zr on 6.25% of the cation sites and compensating vacancies on 2.08% of the cation sites, as a (0001) film at 0% biaxial strain", "the wurtzite phase's static permittivity along c": {"r²SCAN+rVV10": 1.61, "r²SCAN": 1.48, "PBEsol": 3.28, "methods_agree_on_the_sign": "yes"}, "the wurtzite phase's e33, in C/m²": {"r²SCAN+rVV10": 0.59, "r²SCAN": 0.51, "PBEsol": 1.14, "methods_agree_on_the_sign": "yes"}, "the wurtzite phase's d33 with its plane clamped, in pm/V": {"r²SCAN+rVV10": 6.45, "r²SCAN": 5.46, "PBEsol": 16.66, "methods_agree_on_the_sign": "yes"}, "the wurtzite phase's thickness coupling kt², in %": {"r²SCAN+rVV10": 9.5, "r²SCAN": 8.1, "PBEsol": 19.3, "methods_agree_on_the_sign": "yes"}, "the wurtzite phase's C33, in GPa": {"r²SCAN+rVV10": -44, "r²SCAN": -39, "PBEsol": -65, "methods_agree_on_the_sign": "yes"}}, "r²SCAN+rVV10_structure_of_the_wurtzite_phase": {"cell_A": [[10.024, 0.0, 0.0], [0.0, 11.574, 0.0], [0.0, 0.0, 9.622]], "fractional_positions": {"Al": "0.9989 0.0040 0.0061; 0.1609 0.2504 0.0036; 0.0005 0.1615 0.2543; 0.1648 0.4052 0.2505; 0.9967 0.9999 0.5058; 0.1517 0.2529 0.5041; 0.9965 0.1636 0.7575; 0.1646 0.4178 0.7566; 0.0009 0.4908 0.0020; 0.1574 0.9224 0.2575; 0.0075 0.4981 0.5029; 0.1591 0.7549 0.5149; 0.9920 0.6682 0.7575; 0.1592 0.9227 0.7533; 0.3302 0.1715 0.2660; 0.5027 0.4055 0.2717; 0.5072 0.2402 0.5023; 0.3322 0.4953 0.0098; 0.5016 0.7561 0.0031; 0.5074 0.9234 0.2605; 0.5108 0.7602 0.5076; 0.5011 0.9155 0.7516; 0.8394 0.2441 0.0079; 0.6669 0.1598 0.2569; 0.6733 0.9977 0.5101; 0.8388 0.2333 0.5022; 0.6740 0.1585 0.7537; 0.8338 0.7581 0.0014; 0.8335 0.9252 0.2597; 0.8322 0.7571 0.5083; 0.6742 0.6807 0.7478; 0.8425 0.9175 0.7526", "Sc": "0.1632 0.7533 0.9768; 0.3282 0.0045 0.0013; 0.4985 0.2521 0.9918; 0.3294 0.9929 0.4868; 0.3252 0.1684 0.7299; 0.5061 0.4187 0.7072; 0.3356 0.6748 0.2406; 0.3270 0.4977 0.4788; 0.3379 0.6666 0.7367; 0.6726 0.9961 0.9902; 0.8277 0.4073 0.2681; 0.6639 0.6700 0.2579", "Zr": "0.0003 0.6690 0.2411; 0.8380 0.4127 0.7144; 0.6669 0.5037 0.9785", "N": "0.9982 0.0020 0.2032; 0.1644 0.2443 0.2032; 0.0020 0.1582 0.4501; 0.1515 0.4080 0.4440; 0.0008 0.0035 0.7019; 0.1402 0.2606 0.7002; 0.9999 0.1659 0.9554; 0.1662 0.4168 0.9563; 0.0079 0.4908 0.1997; 0.1635 0.7668 0.1961; 0.0010 0.6658 0.4595; 0.1446 0.9087 0.4534; 0.0134 0.5118 0.7025; 0.1501 0.7575 0.7201; 0.9820 0.6550 0.9611; 0.1531 0.9282 0.9488; 0.3302 0.0044 0.2311; 0.4998 0.2425 0.2168; 0.3252 0.1760 0.4693; 0.4935 0.3976 0.4682; 0.3303 0.9860 0.7082; 0.5170 0.2364 0.7037; 0.3176 0.1758 0.9473; 0.4874 0.4239 0.9427; 0.3333 0.4850 0.2161; 0.5000 0.7698 0.1996; 0.3320 0.6892 0.4706; 0.5163 0.9195 0.4569; 0.3181 0.4938 0.6956; 0.5150 0.7580 0.7044; 0.3451 0.6595 0.9693; 0.4952 0.9105 0.9471; 0.6688 0.0005 0.2083; 0.8333 0.2334 0.2065; 0.6711 0.1586 0.4547; 0.8593 0.3973 0.4832; 0.6717 0.9949 0.7127; 0.8334 0.2278 0.6986; 0.6813 0.1713 0.9495; 0.8478 0.4032 0.9535; 0.6528 0.4899 0.2019; 0.8361 0.7678 0.1992; 0.6715 0.6933 0.4609; 0.8365 0.9208 0.4578; 0.6784 0.5178 0.7443; 0.8398 0.7557 0.7058; 0.6689 0.6877 0.9574; 0.8525 0.9130 0.9479"}}, "notes_on_the_results": {"doubts": ["The methods disagree widely on the wurtzite phase's d33 with its plane clamped, in pm/V: from 17.53 to 31.74."]}, "run_times": ["one phase's search with PET-MAD, and its r²SCAN+rVV10 relaxations in our DFT code, 2 runs (95 atoms): 313 to 456 s each on 8 vCPUs (AMD EPYC).", "one phase's r²SCAN+rVV10 relaxations in our DFT code as a clamped film, with starts and steps from PET-MAD (95 atoms): 128 s on 8 vCPUs (Intel Xeon).", "r²SCAN+rVV10 relaxations and responses to fields and strains, for 1 phase, in our DFT code (95 atoms): 1,353 s on 16 vCPUs (Intel Xeon).", "the phases relaxed again in r²SCAN, in our DFT code, with steps from PET-MAD (95 atoms): 298 s on 8 vCPUs (Intel Xeon).", "r²SCAN relaxations and responses to fields and strains, for 1 phase, in our DFT code (95 atoms): 1,007 s on 16 vCPUs (Intel Xeon).", "the phases relaxed again in PBEsol, in our DFT code, with steps from PET-MAD (95 atoms): 103 s on 8 vCPUs (Intel Xeon).", "PBEsol relaxations and responses to fields and strains, for 1 phase, in our DFT code (95 atoms): 439 s on 16 vCPUs (Intel Xeon).", "the phases relaxed again in LDA, in our DFT code, with steps from PET-MAD (95 atoms): 102 s on 8 vCPUs (Intel Xeon).", "LDA relaxations and responses to fields and strains, for 1 phase, in our DFT code (95 atoms): 287 s on 16 vCPUs (AMD EPYC).", "HSE06 single points in our DFT code, with a search for lower electronic states (95 atoms): 167 s on 16 vCPUs (Intel Xeon)."]}